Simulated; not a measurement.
{"formula": "Ca2V(PO4)(P2O7)", "space_group": "P2_1/c", "property": "magnetic ground state among collinear orders", "method": {"name": "r²SCAN+U (U = 1 eV on V)", "program": "dft", "known_error": "On oxides and halides with a U in our tests, it told rightly whether a magnet has a net moment or is an antiferromagnet in 158 of 184, missed measured ordered moments by 0.3 μB on average, and gave an order to 10 of 11 that really have none. Its competing phases and elements may have used one too. Put on one zero, their energies agreed within 0.13 meV per atom in nine of ten, but about one magnetic run in fifty ended in another state."}, "notes": ["The moments are spins alone, and a site's is that within a sphere whose radius is about 0.4 of its atom's shortest bond.", "In our tests on oxides, the gap in r²SCAN with a U missed measured ones by 0.5 eV on average, and was about as often too wide as too narrow."], "caution": "Some of these results are doubtful; see the notes after them.", "structure": {"cell": {"a": 6.407, "b": 6.64, "c": 19.055, "beta": 99.13}, "sites": [["Ca", "4e", 0.1664, 0.1469, 0.0779], ["Ca", "4e", 0.1678, 0.0089, 0.7716], ["V", "4e", 0.446, 0.6457, 0.1225], ["P", "4e", 0.0716, 0.1573, 0.4112], ["P", "4e", 0.3156, 0.5085, 0.7264], ["P", "4e", 0.3292, 0.7031, 0.9509], ["O", "4e", 0.027, 0.1714, 0.9584], ["O", "4e", 0.1314, 0.558, 0.126], ["O", "4e", 0.1743, 0.6652, 0.7523], ["O", "4e", 0.1844, 0.1786, 0.2036], ["O", "4e", 0.1914, 0.5076, 0.9651], ["O", "4e", 0.1894, 0.6603, 0.4019], ["O", "4e", 0.226, 0.2082, 0.3603], ["O", "4e", 0.4093, 0.7206, 0.5256], ["O", "4e", 0.4057, 0.5785, 0.6586], ["O", "4e", 0.4811, 0.1272, 0.5829], ["O", "4e", 0.4844, 0.5381, 0.2193]], "relaxed_in": "r²SCAN+U (U = 1 eV on V)", "starting_structure": "a measured one from the Crystallography Open Database"}, "values": {"magnetic_order": "ferromagnetic", "kind_of_order_is_decided_in_this_method": false, "net_moment_μB_per_formula_unit": 2.0, "magnetisation_T": 0.12, "site_moments_μB": {"V": 1.55}, "list_of_orders": [{"order": "parallel spins", "energy_meV_per_magnetic_atom": 0}, {"order": "spins opposed in none of the V–V pairs at 5.20 Å, all at 5.84 Å and none at 6.41 Å", "energy_meV_per_magnetic_atom": 0.0}, {"order": "spins opposed in none of the V–V pairs at 5.20 Å, half at 5.84 Å and none at 6.41 Å", "energy_meV_per_magnetic_atom": 0.0}, {"order": "spins opposed in half of the V–V pairs at 5.20 Å, half at 5.84 Å and none at 6.41 Å", "energy_meV_per_magnetic_atom": 0.1}, {"order": "spins opposed in all of the V–V pairs at 5.20 Å, none at 5.84 Å and none at 6.41 Å", "energy_meV_per_magnetic_atom": 0.2}]}, "ground_state": {"method": "r²SCAN+U", "program": "dft", "energy_above_hull_meV_per_atom": 0}, "notes_on_the_results": {"notes": ["By their coarse meshes of k-points, the list's energies can be several meV off.", "The lowest orders that were compared lie within 1 meV per magnetic atom of each other, so in this method the crystal would order only below about 10 K, if at all, unless other pairs of spins couple more strongly.", "The magnetic order is undecided, since the lowest states are too close to rank with confidence. One of them has opposed spins and no net moment, and the values are for another.", "This is the lowest state found from 14 collinear starts. The list's distances and energies, per V, are from rougher runs with fewer k-points, on the structure relaxed from parallel spins. With the full k-points, and relaxed only where that promised a gain, the best other state lies within 0.1 meV per V of it. In the rougher runs, an opposed order at +0.5 meV per V has a gap in r²SCAN+U that is 0.15 eV wider than parallel spins'. The list leaves out further states, from +0.2 up.", "The electrons with a U may settle in several states, and this is the lowest that a search found in this cell."]}}